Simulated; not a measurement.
{"guest": "Rh", "face": "NbSi₂(10-12)", "about": "Rh in place of Si, from the face inwards. That bears on whether it gathers at the face of a growing film of NbSi2, or is buried in it. The face was cut from the crystal with a = 4.81, c = 6.61 Å, with Si outermost.", "method": "Plane-wave PAW DFT in VASP 6.6.1, with its usual datasets at 450 eV. rev-vdW-DF2 made the structures, from the proposals of the learned potential PET-MAD. RPBE, BEEF-vdW and r²SCAN+rVV10 are single points on those, with all lengths scaled to each one's own lattice. The face is an ideal one, in a small cell with no other defect, and energies are electronic unless they say otherwise. The slab is Nb24Si52, 10.2 Å thick with its lowest 24 atoms held, in a cell of 1.02 nm² by 23.9 Å. Its k-mesh is 2×2 shifted for structures and 4×3 shifted for energies, which are extrapolated from a Gaussian smearing of 0.2 eV, and have a dipole correction. The slab's runs have no spin, and each state was tested for a magnet from one start in rev-vdW-DF2. As the clean slab relaxed, an atom moved by 0.39 Å from the ideal cut. Against rev-vdW-DF2's, lengths are +0.5% in RPBE, +0.0% in BEEF-vdW, -0.4% in r²SCAN+rVV10. The guest is counted from solid Rh, and the atom that it replaces from solid Si, which needn't be in equilibrium with this compound.", "search": "One Si atom was replaced in each of 4 of its planes. At each site, PET-MAD relaxed 32 starts up to 1.5 Å off the site, and DFT the lowest one or two that stayed within 2.4 Å of it and left the other atoms on theirs. Any structure in which whole planes of the film had slid was set aside, even if lower, since these values are for the unfaulted film. The guest may be lower between the atoms, on top of the face, or where a neighbour has filled the site, none of which is sought here, and nor is any barrier.", "known_errors": ["Our check against measurements, mostly quoted ones, had only lone atoms in pure metals, with no halogen and only two on a lattice site. It added the interstitials' zero-point energies. For the deepest H's energy against the enthalpy of solution in the bulk, in 14 cases (H), rev-vdW-DF2 was off by a mean 0.11 eV (24% of their mean size), and by 21% in the changes between them, which met our mark. The first figure is 42% in RPBE, 52% in BEEF-vdW and 23% in r²SCAN+rVV10. For the face's state against the deepest, beside the enthalpy of segregation, in 15 cases (C, S, Si and H), rev-vdW-DF2 was off by a mean 0.29 eV (23% of their mean size), and by 56% in the changes between them, which missed our mark. The first figure is 25% in RPBE, 25% in BEEF-vdW and 30% in r²SCAN+rVV10. Those on a lattice site were off by 0.70 eV (50%) and 0.75 eV (79%), against measurements that we had marked beforehand as weak.", "In random samples, the differences between a case's states and tops moved by a mean 0.01 eV (1% of their mean size) and at most 0.10 eV, in 174 cases, with two more k-points each way in rev-vdW-DF2. Lone atoms' formation energies then moved by a mean 0.01 eV (1% of their mean size) and at most 0.14 eV, in 171 cases. The Bader charges' grid wasn't tested.", "Our DFT code, a second code with its own datasets, differed on the energies between states and tops by a mean 0.02 eV (1% of their mean size) and at most 0.14 eV, in 122 cases, and in r²SCAN+rVV10 by a mean 0.02 eV (1% of their mean size) and at most 0.15 eV, in 122 cases. It didn't repeat the formation energies.", "On lattice sites, a larger slab moved those differences in rev-vdW-DF2 by a mean 0.11 eV (13% of their mean size) and at most 0.53 eV, in 18 cases, and the formation energies by a mean 0.09 eV (5% of their mean size) and at most 0.59 eV, in 20 cases.", "Between the atoms, a larger slab moved those differences in rev-vdW-DF2 by a mean 0.08 eV (4% of their mean size) and at most 0.37 eV, in 9 cases, and the formation energies by a mean 0.05 eV (4% of their mean size) and at most 0.20 eV, in 9 cases.", "With three times the starts, on the same potential, 1 of 119 states and 1 of 15 tops were new or over 0.05 eV lower."], "sites": [{"site_under_the_outermost_atoms_Å": 0.0, "the_guest_lies": "beside or over the vacancy, rather than in it", "formation_energy_eV": {"rev-vdW-DF2": 1.13, "RPBE": 0.87, "BEEF-vdW": 0.91, "r²SCAN+rVV10": 1.15, "range": "0.28 eV, 28% of their mean size", "signs": "agree"}, "energy_over_that_at_4.1_Å_eV": {"rev-vdW-DF2": -0.24, "RPBE": -0.44, "BEEF-vdW": -0.48, "r²SCAN+rVV10": -0.33, "range": "0.24 eV, 64% of their mean size", "signs": "agree"}, "in_rev-vdW-DF2": {"move_off_the_site_Å": 1.42, "height_over_the_clean_face's_outermost_atoms_Å": 0.11, "nearest_neighbours_Å": {"Si": [2.29, 2.31], "Nb": [2.64, 2.68]}, "bader_charge_e": -1.06, "largest_move_of_a_film_atom_Å": 0.4, "it_and_its_neighbours_Å": "Rh 0.00 0.00 0.11; Si -0.35 0.18 -2.14; Si -0.14 -2.28 -0.21; Nb 2.10 -0.93 -1.18; Nb -1.52 2.04 -0.75"}}, {"site_under_the_outermost_atoms_Å": 0.4, "the_guest_lies": "in the site", "formation_energy_eV": {"rev-vdW-DF2": 0.84, "RPBE": 0.61, "BEEF-vdW": 0.58, "r²SCAN+rVV10": 0.83, "range": "0.26 eV, 36% of their mean size", "signs": "agree"}, "energy_over_that_at_4.1_Å_eV": {"rev-vdW-DF2": -0.53, "RPBE": -0.7, "BEEF-vdW": -0.81, "r²SCAN+rVV10": -0.66, "range": "0.28 eV, 41% of their mean size", "signs": "agree"}, "in_rev-vdW-DF2": {"move_off_the_site_Å": 0.28, "height_over_the_clean_face's_outermost_atoms_Å": -0.23, "nearest_neighbours_Å": {"Si": [2.47, 2.49, 2.71], "Nb": [2.67, 2.74, 2.96]}, "bader_charge_e": -0.77, "largest_move_of_a_film_atom_Å": 0.56, "it_and_its_neighbours_Å": "Rh 0.00 0.00 -0.23; Si 0.97 -0.67 -2.40; Si 1.00 -2.27 -0.46; Nb -1.44 -1.79 -1.59; Si -0.17 2.16 -1.86; Nb 2.25 1.22 -1.21; Nb -2.55 1.19 -1.17"}}, {"site_under_the_outermost_atoms_Å": 1.9, "the_guest_lies": "in the site", "formation_energy_eV": {"rev-vdW-DF2": 0.88, "RPBE": 0.85, "BEEF-vdW": 0.91, "r²SCAN+rVV10": 0.99, "range": "0.14 eV, 15% of their mean size", "signs": "agree"}, "energy_over_that_at_4.1_Å_eV": {"rev-vdW-DF2": -0.49, "RPBE": -0.46, "BEEF-vdW": -0.48, "r²SCAN+rVV10": -0.5, "range": "0.04 eV, 8% of their mean size", "signs": "agree"}, "in_rev-vdW-DF2": {"move_off_the_site_Å": 0.09, "height_over_the_clean_face's_outermost_atoms_Å": -1.85, "nearest_neighbours_Å": {"Si": [2.48, 2.51, 2.63, 2.74, 2.86], "Nb": [2.64, 2.66, 2.71, 2.74, 2.9]}, "bader_charge_e": -0.93, "largest_move_of_a_film_atom_Å": 0.14, "it_and_its_neighbours_Å": "Rh 0.00 0.00 -1.85; Si 1.11 1.13 0.05; Si 0.03 -2.08 -0.46; Si -1.19 -1.87 -3.26; Nb -1.28 2.00 -0.68; Nb 2.36 -1.02 -1.15; Nb -2.43 -1.00 -1.19; Nb 1.17 -0.83 -4.19; Si 2.27 1.17 -2.85; Si -2.41 1.14 -2.88; Nb -0.06 2.24 -3.71"}}, {"site_under_the_outermost_atoms_Å": 4.1, "the_guest_lies": "in the site", "formation_energy_eV": {"rev-vdW-DF2": 1.37, "RPBE": 1.31, "BEEF-vdW": 1.39, "r²SCAN+rVV10": 1.49, "range": "0.18 eV, 13% of their mean size", "signs": "agree"}, "in_rev-vdW-DF2": {"move_off_the_site_Å": 0.16, "height_over_the_clean_face's_outermost_atoms_Å": -3.98, "nearest_neighbours_Å": {"Si": [2.48, 2.61, 2.62, 2.65, 2.77], "Nb": [2.66, 2.73, 2.8, 2.83, 2.84]}, "bader_charge_e": -0.87, "largest_move_of_a_film_atom_Å": 0.23, "it_and_its_neighbours_Å": "Rh 0.00 0.00 -3.98; Si 0.00 2.37 -3.24; Si -0.11 -2.16 -2.51; Si 1.13 -1.85 -5.45; Si 2.24 1.00 -4.96; Nb -0.07 0.28 -1.33; Nb 2.38 -1.14 -3.27; Si -2.41 1.00 -4.93; Nb -1.25 -0.90 -6.32; Nb -2.49 -1.15 -3.26; Nb -0.03 2.12 -5.87"}}], "doubts": ["Some of these results are doubtful; see the notes after them."], "notes_on_the_results": {"doubts": ["The state at 0.0 Å isn't the lowest that was found. A structure with the guest over 2.4 Å from the site lies 0.17 eV lower, in rev-vdW-DF2 on the structures' mesh, and such structures weren't sought for themselves."]}, "run_times": ["rev-vdW-DF2 single points on a crystal at several volumes in VASP, 3 runs (1 to 9 atoms): 361 to 774 s each on 16 vCPUs (AMD EPYC).", "RPBE single points on a crystal at several volumes in VASP, 3 runs (1 to 9 atoms): 23 to 153 s each on 16 vCPUs (AMD EPYC, Intel Xeon).", "BEEF-vdW single points on a crystal at several volumes in VASP, 3 runs (1 to 9 atoms): 242 to 795 s each on 16 vCPUs (AMD EPYC, Intel Xeon).", "r²SCAN+rVV10 single points on a crystal at several volumes in VASP, 3 runs (1 to 9 atoms): 82 to 637 s each on 16 vCPUs (AMD EPYC).", "a search with the learned potential PET-MAD, 5 runs (76 atoms): 60 to 114 s each on 16 vCPUs (AMD EPYC).", "rev-vdW-DF2 relaxation of a slab in VASP, with the learned potential PET-MAD choosing the steps, 8 runs (76 atoms): 479 to 1,894 s each on 16 vCPUs (AMD EPYC, Intel Xeon).", "rev-vdW-DF2 single point on a slab in VASP, with Bader's charges by critic2, 6 runs (76 atoms): 550 to 1,231 s each on 16 vCPUs (AMD EPYC).", "RPBE, BEEF-vdW and r²SCAN+rVV10 single points on a slab in VASP, 5 runs (76 atoms): 4,521 to 6,480 s each on 16 vCPUs (AMD EPYC, Intel Xeon).", "rev-vdW-DF2 test for spin in VASP, 5 runs (76 atoms): 903 to 1,804 s each on 16 vCPUs (AMD EPYC, Intel Xeon)."]}